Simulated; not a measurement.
{"formula": "H3PO4", "space_group": "P2_1/c", "property": "relaxed structure and ground state", "method": {"name": "r²SCAN", "program": "dft", "in_general": "The crystal is relaxed with density functional theory in a plane-wave PAW code, using r²SCAN, a meta-GGA functional, with spin. DFT starts from a learned potential's guess (PET-MAD or PET-OMat) where that lies near the starting structure, and from the starting structure too where the guess goes far. A few collinear magnetic orders are tried wherever a moment survives, and the relaxation keeps the starting symmetry unless such an order lowers it. All this is at 0 K, for perfectly ordered crystals, without zero-point energy, spin–orbit coupling, a Hubbard U or long-range dispersion forces."}, "values": {"volume_Å3_per_atom": 10.0, "density_g_per_cm3": 2.03, "formation_energy_eV_per_atom": -1.61, "cohesive_energy_eV_per_atom": 4.33, "band_gap_eV": 6.69, "least_direct_gap_eV": 6.69, "magnetic_order": "none"}, "structure": {"cell": {"a": 5.761, "b": 4.787, "c": 11.66, "beta": 95.75}, "sites": [["H", "4e", 0.0212, 0.1346, 0.3225], ["H", "4e", 0.2249, 0.0661, 0.9507], ["H", "4e", 0.3664, 0.0118, 0.6709], ["P", "4e", 0.2917, 0.6875, 0.8591], ["O", "4e", 0.1758, 0.1041, 0.371], ["O", "4e", 0.2174, 0.6798, 0.2444], ["O", "4e", 0.2245, 0.6362, 0.4632], ["O", "4e", 0.4415, 0.1442, 0.6185]], "relaxed_in": "r²SCAN", "starting_structure": "a calculated one from the Materials Project", "before_relaxation": {"space_group": "P2_1/c", "cell": {"a": 5.748, "b": 4.732, "c": 11.495, "beta": 95.8}, "sites": [["H", "4e", 0.0158, 0.1349, 0.3232], ["H", "4e", 0.2243, 0.0757, 0.9522], ["H", "4e", 0.3652, 0.0075, 0.6711], ["P", "4e", 0.2914, 0.6886, 0.8609], ["O", "4e", 0.1715, 0.1027, 0.3732], ["O", "4e", 0.2171, 0.6781, 0.2443], ["O", "4e", 0.2274, 0.6299, 0.4655], ["O", "4e", 0.4427, 0.1413, 0.618]]}}, "notes_on_the_results": {"notes": ["Relaxed H₃PO₄: space group P2_1/c, 32 atoms in the primitive cell, 10.00 Å³ per atom, 2.03 g/cm³", "Neighbours: H1 and H3 have 1 O at 1.01 to 1.02 Å, and face 1 O at 1.53 to 1.57 Å (O–H···O 172 to 177°). H2 has 1 O at 0.98 Å, and faces 1 O at 1.84 Å (O–H···O 157°). P has 4 O (1 at 1.50, 1 at 1.55 and 2 at 1.56 Å). O1, O3 and O4 have 1 H at 0.98 to 1.02 Å and 1 P at 1.55 to 1.56 Å. O2 has 1 P at 1.50 Å.", "The strongest bonds, judged by their lengths, form separate H₃PO₄ groups, and the shortest contact between those is H–O at 1.53 Å. Between atoms other than H it is O–O at 2.54 Å.", "Formation energy: −1.610 eV per atom, from H₂ molecules, black P (space group Cmce; measured enthalpies usually start from red P or else from white P, which lies higher) and O₂ molecules.", "Cohesive energy: 4.33 eV per atom, from free atoms. The elements' own are H 2.34, P 3.39, O 2.84.", "Magnetism: no moments survive from a start with parallel spins.", "Band gap (r²SCAN): 6.69 eV, direct, at Γ."]}, "run_times": {"this_calculation": ["The learned potential PET-MAD, first guess at the structure, which DFT may not use (32 atoms): 15 s on 4 vCPUs (Intel Xeon).", "r²SCAN single point (32 atoms, 32 k-points, spin-polarised): 7 s on 16 vCPUs (AMD EPYC).", "r²SCAN relaxation, 2 runs (32 atoms): 9 s (120 k-points, 2 steps) and 10 s (32 k-points, 10 steps) on 16 vCPUs.", "r²SCAN single point with band energies (32 atoms, 32 k-points, bands at 88 k-points): 9 s on 16 vCPUs (AMD EPYC).", "r²SCAN single point with band energies (32 atoms, 32 k-points, bands at 5 k-points): 17 s on 4 vCPUs (Intel Xeon).", "Together these used 11 vCPU-minutes."]}}